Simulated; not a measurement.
{"formula": "NaNpO(PO4)", "space_group": "C2/c", "property": "magnetic ground state among collinear orders", "method": {"name": "r²SCAN", "program": "dft", "known_error": "On compounds of Ce, Yb and the actinides in our tests, it told rightly whether a magnet has a net moment or is an antiferromagnet in 29 of 41, and gave moments to 30 of 43 that have no magnetic order."}, "notes": ["The moments are spins alone, and a site's is that within a sphere whose radius is about 0.4 of its atom's shortest bond.", "A label such as O1 counts that element's sites, in the structure's order.", "The values with spin–orbit coupling rest on a further run, with no atom moved and the spins started along c. All the others leave it out. A small change in an actinide's spin doesn't show that the coupling matters little.", "A partly filled 5f shell has several states in r²SCAN, and a calculation can end in one that is up to 0.1 eV per atom above the lowest, with another gap and another ranking of the magnetic orders.", "The moments on neptunium are the spins alone, without the orbital moment, which opposes the spin and is usually as large or larger. The real moments on neptunium, and their order, may be quite different, or they may vanish.", "r²SCAN puts the filled 5f levels of neptunium too high and the empty ones too low, so the real gap may be much wider than r²SCAN's, as it was by 1.5 to 2 eV in our tests of three dioxides."], "caution": "Some of these results are doubtful; see the notes after them.", "structure": {"cell": {"a": 7.18, "b": 9.029, "c": 7.772, "beta": 113.69}, "sites": [["Na", "4e", 0, 0.3387, 0.25], ["Np", "4a", 0, 0, 0], ["P", "4e", 0, 0.6713, 0.25], ["O", "4e", 0, 0.0892, 0.25], ["O", "8f", 0.0954, 0.2298, 0.6444], ["O", "8f", 0.1618, 0.4314, 0.8908]], "relaxed_in": "r²SCAN", "starting_structure": "a calculated one from the Alexandria database"}, "values": {"magnetic_order": "ferromagnetic", "kind_of_order_is_decided_in_this_method": false, "net_moment_μB_per_formula_unit": 3.0, "magnetisation_T": 0.3, "site_moments_μB": {"Np": 2.51, "O1": -0.05}, "with_spin_orbit": {"sizes_of_spin_moments_μB": {"Np": 2.39}, "net_spin_moment_μB_per_formula_unit": 2.88}, "without_it_on_the_same_k_points": {"sizes_of_spin_moments_μB": {"Np": 2.51}, "net_spin_moment_μB_per_formula_unit": 3.0}, "list_of_orders": [{"order": "parallel spins", "energy_meV_per_magnetic_atom": 0}, {"order": "spins opposed in none of the Np–Np pairs at 3.89 Å and half at 5.77 Å", "energy_meV_per_magnetic_atom": 0.6}, {"order": "spins opposed in none of the Np–Np pairs at 3.89 Å and all at 5.77 Å", "energy_meV_per_magnetic_atom": 0.6}, {"order": "spins opposed in half of the Np–Np pairs at 3.89 Å and 1/4 at 5.77 Å", "energy_meV_per_magnetic_atom": 7.0}, {"order": "spins opposed in all of the Np–Np pairs at 3.89 Å and half at 5.77 Å", "energy_meV_per_magnetic_atom": 13.7}]}, "ground_state": {"method": "r²SCAN", "program": "dft", "energy_above_hull_meV_per_atom": 21}, "notes_on_the_results": {"notes": ["By their coarse meshes of k-points, the list's energies can be several meV off.", "The magnetic order is undecided, since the lowest states are too close to rank with confidence. One of them has opposed spins and no net moment, and the values are for another.", "This is the lowest state found from ten collinear starts. The list's distances and energies, per Np, are from rougher runs with fewer k-points, on the structure relaxed from parallel spins. With the full k-points, and relaxed only where that promised a gain, the best other state lies 0.4 meV per Np higher. The gap depends on the order: in r²SCAN and on the same k-points, another state, with opposed spins and no net moment, has a gap that is 0.05 eV wider. The list leaves out further states, from +7.0 up."]}}